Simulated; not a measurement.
{"material": "Zn0.67Mg0.33O with Se on 8.33% of the anion sites, stress-free", "series": ["Zn0.67Mg0.33O with n Se on anion sites, in a cell of 48 formula units, stress-free: the number n changes"], "method": "Plane-wave PAW DFT in our DFT code, with static nuclei, in a neutral periodic cell of 48 formula units, Zn32Mg16O44Se4. Structures were searched with the learned potential PET-MAD, which also proposed the steps, and relaxed on r²SCAN+rVV10's forces at the k-point (¼, ¼, ¼). Values in r²SCAN, PBEsol and LDA are each relaxed again in that functional, on its own lattice, and HSE06's are single points on the r²SCAN+rVV10 structures. Energies, gaps and charges are taken on four k-points that include Γ, after a search for lower electronic states, which also tries spin in the main method, and in the others if the gap is narrow. A gap is between the last filled and the first empty level there, a defect's included. The smooth cutoff is centred at 570 eV, or 510 eV in HSE06. The cell's size and c/a are free, and it keeps its hexagonal shape. The cations are in one fixed quasi-random arrangement. Coordinations are Hoppe's effective ones, with their weighted bond lengths. The dopants' and vacancies' sites aren't searched again in the reversed state, so it can differ in energy. Uniform reversal is a climbing elastic band on which the columns of atoms along c are held in step. The atoms are otherwise free. A barrier is its top over the starting state. That top wasn't tested for a second unstable direction, so a lower way may lie beside it. The polarisation is half the charge that a reversal moves along c, by Berry phases. Those phases, and the images' and the reversed state's energies, are at (¼, ¼, ¼). The steepest slope is the field along c at which the band's own path would run downhill throughout. Nothing is relaxed in a field, so it only estimates the intrinsic coercive field. Real films switch by nuclei and moving walls, at lower fields. The free path holds no atoms, and its barrier depends on the cell's size. It was searched with PET-MAD, on which its way between the saddles rests. The other methods have only the saddle that is highest in the main one.", "known_errors": ["The checks against measurements give mean differences, for r²SCAN+rVV10 unless another method is named. Our marks were set beforehand. A value's is in brackets, and changes between compositions or stresses have to be within 50% of their size, with 80% going the right way.", "The polarisation, against the remanent one of AlScN, AlBN, AlYN, AlGdN, GaScN and ZnMgO films: 7% off on 15 values (mark 10%); the changes are 37% off; 6 of 6 go the right way. This met our marks.", "The steepest slope of a uniform reversal's energy against its polarisation, in stress-free cells, against alloy films' coercive fields: 4.0 times as large on 9 values (mark 50%). This missed our marks. In clamped AlScN it's 6 times. Films switch by nuclei and moving walls.", "That slope's relative changes, against those of coercive fields: the changes are 39% off; 12 of 14 go the right way. This met our marks.", "Barriers have no measured values. Other dopants weren't checked, nor the effects of vacancies.", "VASP's r²SCAN+rVV10 differs by 1% on 6 barriers (of 228 meV per formula unit on average).", "In undoped crystals, on 24 barriers (of 409 meV per formula unit on average), the differences from the RPA are 3% for r²SCAN+rVV10, 4% for r²SCAN, 8% for PBEsol, 4% for LDA and 2% for HSE06.", "The free path is searched twice, the second time harder, and the lower sound one is kept. ", "Our DFT code warns that the Berry phases' mesh is coarse, but 2×2×4 k-points changed 7 polarisations by 0.2% at most.", "Another quasi-random arrangement of the dopants changed 12 uniform barriers by 4% on average, and 19 meV per formula unit at most."], "starting_state": {"r²SCAN+rVV10": {"a_A": 3.296, "c_A": 5.266, "c_over_a": 1.598, "mean_u": 0.3822, "least_and_most_buckling_of_a_column_A": [0.2, 0.69], "volume_per_cation_site_A3": 24.77, "by_element": {"Zn": {"coordination": 3.7, "bond_A": 1.99, "bader_charge_e": 1.22}, "Mg": {"coordination": 4.0, "bond_A": 1.976, "bader_charge_e": 1.74}, "Se": {"coordination": 4.2, "bond_A": 2.379, "bader_charge_e": -0.91}, "O": {"coordination": 4.0, "bond_A": 1.979, "bader_charge_e": -1.44}}}, "gap_eV": {"r²SCAN+rVV10": 1.8, "HSE06": 2.79}}, "uniform_reversal": {"by the layered hexagonal structure": {"motion": "Each buckled layer flattens, and buckles the other way.", "barrier_meV_per_formula_unit": {"r²SCAN+rVV10": 107.1, "r²SCAN": 114.4, "PBEsol": 110.7, "LDA": 110.8, "HSE06": 125.6}, "polarisation_uC_per_cm2": {"r²SCAN+rVV10": 78.8, "r²SCAN": 78.4, "PBEsol": 78.6, "LDA": 80.8}, "steepest_slope_as_a_field_there_and_back_MV_per_cm": {"r²SCAN+rVV10": [21.2, 18.9], "r²SCAN": [22.4, 19.7], "PBEsol": [21.0, 18.6], "LDA": [21.6, 19.2]}, "reversed_state's_energy_meV_per_formula_unit": {"r²SCAN+rVV10": 7.3, "r²SCAN": 7.3, "PBEsol": 7.9, "LDA": 8.1}, "r²SCAN+rVV10": {"anions'_mean_travel_against_the_cations_A": 1.233, "effective_charge_of_an_anion_over_that_travel_e": -1.98, "images": {"charge_switched_uC_per_cm2": [0.0, 5.3, 12.0, 20.6, 33.8, 52.2, 77.8, 103.5, 123.7, 137.5, 146.1, 152.3, 157.6], "energy_meV_per_formula_unit": [0.0, 6.9, 27.6, 53.4, 77.6, 97.6, 107.3, 98.1, 77.2, 53.7, 32.2, 13.9, 7.3], "largest_force_left_eV_per_A": 0.06}}, "top": {"r²SCAN+rVV10": {"a_A": 3.511, "c_A": 4.491, "c_over_a": 1.279, "mean_u": 0.4978, "least_and_most_buckling_of_a_column_A": [0.0, 0.05], "volume_per_cation_site_A3": 23.97, "by_element": {"Zn": {"coordination": 3.8, "bond_A": 2.022, "bader_charge_e": 1.24}, "Mg": {"coordination": 4.6, "bond_A": 2.037, "bader_charge_e": 1.74}, "Se": {"coordination": 4.9, "bond_A": 2.393, "bader_charge_e": -0.91}, "O": {"coordination": 4.2, "bond_A": 2.023, "bader_charge_e": -1.45}}}, "gap_eV": {"r²SCAN+rVV10": 1.71, "HSE06": 2.71}}}}, "lowest_free_path_found": {"search": "PET-MAD relaxed 10 paths, towards 1 reversed state. The one that was kept, by its r²SCAN+rVV10 top, began as the route by the layered hexagonal structure, taken by single columns. It has 19 high summits in PET-MAD, of which r²SCAN+rVV10 refined 1.", "barrier_meV_per_formula_unit": {"r²SCAN+rVV10": 54.3, "r²SCAN": 49.0, "PBEsol": 47.1, "LDA": 52.7, "HSE06": 43.6}, "r²SCAN+rVV10": {"barrier_eV_per_cell": 2.61, "barrier_over_the_lowest_uniform_one": 0.51, "columns_at_the_top": {"under a fifth of the way": 13, "on their way": 1, "over four fifths of the way": 10}}, "top": {"r²SCAN+rVV10": {"a_A": 3.315, "c_A": 5.329, "c_over_a": 1.608, "mean_u": 0.4809, "least_and_most_buckling_of_a_column_A": [-0.72, 0.69], "volume_per_cation_site_A3": 25.35, "by_element": {"Zn": {"coordination": 3.6, "bond_A": 1.985, "bader_charge_e": 1.22}, "Mg": {"coordination": 3.9, "bond_A": 1.975, "bader_charge_e": 1.74}, "Se": {"coordination": 4.2, "bond_A": 2.379, "bader_charge_e": -0.9}, "O": {"coordination": 3.9, "bond_A": 1.976, "bader_charge_e": -1.44}}}, "gap_eV": {"r²SCAN+rVV10": 1.79, "HSE06": 2.8}}}, "changes": {"from": "ZnO with Mg on 33.3% of the cation sites, stress-free", "the barrier to uniform reversal by the layered hexagonal structure, in meV per formula unit": {"r²SCAN+rVV10": 55.9, "r²SCAN": 54.6, "PBEsol": 51.4, "LDA": 54.4, "HSE06": 55.6, "methods_agree_on_the_sign": "yes"}, "the barrier on the lowest free path found, in meV per formula unit": {"r²SCAN+rVV10": 3.2, "r²SCAN": -10.8, "PBEsol": -12.2, "LDA": -3.6, "HSE06": -26.4, "methods_agree_on_the_sign": "no", "note": "The two paths differ in kind, as only one has its rows in step at its top."}, "the polarisation that reverses by the layered hexagonal structure, in μC/cm²": {"r²SCAN+rVV10": -3.7, "r²SCAN": -3.8, "PBEsol": -4.0, "LDA": -4.1, "methods_agree_on_the_sign": "yes"}}, "r²SCAN+rVV10_structure_at_the_top_by_the_layered_hexagonal_structure": {"cell_A": [[10.532, 0.0, 0.0], [0.0, 12.161, 0.0], [0.0, 0.0, 8.983]], "fractional_positions": {"Zn": "0.9933 0.9408 0.9714; 0.1888 0.2641 0.9745; 0.0072 0.2083 0.1943; 0.0432 0.0319 0.4718; 0.1826 0.2639 0.4672; 0.0064 0.2147 0.7480; 0.2016 0.4142 0.7231; 0.9993 0.6721 0.2183; 0.1832 0.9087 0.2222; 0.0069 0.5033 0.4442; 0.9989 0.6903 0.7214; 0.1834 0.9103 0.7196; 0.3359 0.1656 0.2165; 0.4985 0.4105 0.2198; 0.4846 0.2549 0.4712; 0.3455 0.5048 0.9752; 0.4975 0.7491 0.9711; 0.4943 0.9114 0.2137; 0.4973 0.7458 0.4715; 0.4937 0.9102 0.7292; 0.8264 0.2657 0.9756; 0.6717 0.1618 0.1990; 0.6529 0.9700 0.4717; 0.8624 0.2695 0.4677; 0.6659 0.1609 0.7439; 0.8039 0.4144 0.7243; 0.6566 0.4998 0.9768; 0.8007 0.8914 0.2352; 0.6605 0.4930 0.4647; 0.8262 0.7259 0.4680; 0.6572 0.6604 0.7209; 0.8008 0.8958 0.7081", "Mg": "0.1823 0.4235 0.2202; 0.0043 0.5002 0.9954; 0.1701 0.7415 0.9763; 0.1663 0.7522 0.4649; 0.3301 0.9984 0.9717; 0.4991 0.2481 0.9702; 0.3395 0.0016 0.4704; 0.3380 0.1639 0.7262; 0.4999 0.4112 0.7223; 0.3380 0.6671 0.2246; 0.3415 0.5049 0.4668; 0.3343 0.6662 0.7171; 0.6644 0.9885 0.9717; 0.8249 0.4245 0.2171; 0.8248 0.7323 0.9756; 0.6535 0.6596 0.2217", "Se": "0.9835 0.0117 0.2181; 0.9846 0.0154 0.7244; 0.0032 0.4971 0.7121; 0.6779 0.1593 0.4689", "O": "0.1837 0.2585 0.2196; 0.0191 0.1928 0.4711; 0.1798 0.4242 0.4499; 0.1856 0.2584 0.7204; 0.0092 0.2275 0.9691; 0.1828 0.4288 0.9902; 0.0048 0.4994 0.2172; 0.1740 0.7469 0.2221; 0.0005 0.6733 0.4547; 0.1797 0.9173 0.4687; 0.1694 0.7499 0.7175; 0.0022 0.6698 0.9828; 0.1758 0.9028 0.9713; 0.3363 0.0024 0.2197; 0.4969 0.2493 0.2026; 0.3334 0.1649 0.4782; 0.4966 0.4120 0.4801; 0.3366 0.9996 0.7208; 0.4996 0.2478 0.7377; 0.3344 0.1620 0.9627; 0.4985 0.4143 0.9601; 0.3475 0.5060 0.2308; 0.4970 0.7496 0.2218; 0.3303 0.6686 0.4721; 0.4882 0.9068 0.4704; 0.3468 0.5050 0.7096; 0.4988 0.7470 0.7188; 0.3346 0.6654 0.9678; 0.4901 0.9113 0.9706; 0.6562 0.9902 0.2004; 0.8313 0.2613 0.2066; 0.8316 0.4250 0.4497; 0.6541 0.9918 0.7412; 0.8245 0.2591 0.7348; 0.6679 0.1622 0.9727; 0.8252 0.4332 0.9889; 0.6545 0.4971 0.2241; 0.8218 0.7322 0.2110; 0.6565 0.6569 0.4635; 0.8005 0.8828 0.4727; 0.6550 0.5002 0.7156; 0.8237 0.7363 0.7304; 0.6543 0.6612 0.9773; 0.8188 0.8925 0.9691"}}, "run_times": ["one route's r²SCAN+rVV10 relaxations and elastic bands in our DFT code, with starts and steps from PET-MAD (96 atoms): 1,671 s on 8 vCPUs (AMD EPYC 9755).", "a search for paths with PET-MAD, and its r²SCAN+rVV10 saddles in our DFT code, 2 runs (96 atoms): 1,958 to 4,618 s each on 16 vCPUs (Intel Xeon 6975P-C).", "r²SCAN+rVV10 single points in our DFT code, with a search for lower electronic states and Bader charges (96 atoms): 650 s on 8 vCPUs (AMD EPYC 9755).", "the phases, bands and saddle relaxed again in r²SCAN, in our DFT code, with steps from PET-MAD (96 atoms): 598 s on 8 vCPUs (AMD EPYC 9755).", "r²SCAN single points in our DFT code, with a search for lower electronic states (96 atoms): 170 s on 8 vCPUs (AMD EPYC 9755).", "the phases, bands and saddle relaxed again in PBEsol, in our DFT code, with steps from PET-MAD (96 atoms): 431 s on 8 vCPUs (AMD EPYC 9755).", "PBEsol single points in our DFT code, with a search for lower electronic states (96 atoms): 251 s on 8 vCPUs (AMD EPYC 9755).", "the phases, bands and saddle relaxed again in LDA, in our DFT code, with steps from PET-MAD (96 atoms): 587 s on 8 vCPUs (AMD EPYC 9755).", "LDA single points in our DFT code, with a search for lower electronic states (96 atoms): 257 s on 8 vCPUs (AMD EPYC 9755).", "HSE06 single points in our DFT code, with a search for lower electronic states (96 atoms): 64 s on one H100.", "r²SCAN+rVV10 single points in our DFT code, with a search for lower electronic states and Berry phases (96 atoms): 224 s on 8 vCPUs (AMD EPYC 9755).", "r²SCAN single points in our DFT code, with a search for lower electronic states and Berry phases (96 atoms): 245 s on 8 vCPUs (AMD EPYC 9755).", "PBEsol single points in our DFT code, with a search for lower electronic states and Berry phases (96 atoms): 201 s on 8 vCPUs (AMD EPYC 9755).", "LDA single points in our DFT code, with a search for lower electronic states and Berry phases (96 atoms): 163 s on 8 vCPUs (AMD EPYC 9755)."]}